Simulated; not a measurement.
{"formula": "Y4SbAsSe2", "space_group": "P2/m", "property": "plasma frequency and Fermi velocity", "method": {"name": "r²SCAN+rVV10", "program": "The DFT code and BoltzTraP2 26.3.1", "known_error": "In our tests on 28 metals, its plasma frequencies missed the measured ones by 13% in the median and were mostly too high, most of all in the magnets Fe and FeSn, at 1.7 and 2.6 times the measured."}, "notes": ["BoltzTraP2 interpolated the bands from 2124 irreducible k-points. The sums over the Fermi surface are at 300 K, without spin–orbit coupling. The plasma frequency is Drude's, unscreened. All electrons are taken to have one mean free path λ, which isn't calculated. Correlations that make electrons heavier are left out."], "structure": {"cell": {"a": 7.165, "b": 4.155, "c": 7.23, "beta": 109.51}, "sites": [["Y", "2m", 0.2442, 0, 0.7369], ["Y", "2n", 0.253, 0.5, 0.2631], ["Sb", "1a", 0, 0, 0], ["As", "1f", 0, 0.5, 0.5], ["Se", "1e", 0.5, 0.5, 0], ["Se", "1g", 0.5, 0, 0.5]], "relaxed_in": "r²SCAN+rVV10", "starting_structure": "a calculated one from the Alexandria database"}, "values": {"plasma_frequency_eV": 4.24, "rms_fermi_velocity_1e5_m_per_s": 7.07, "resistivity_times_mean_free_path_1e-16_ohm_m2": 20.2, "lowest_plasma_frequency_eV": 4.06, "highest_plasma_frequency_eV": 4.48, "resistivity_times_mean_free_path_along_best_axis_1e-16_ohm_m2": 18.6, "resistivity_times_mean_free_path_along_worst_axis_1e-16_ohm_m2": 21.5}, "ground_state": {"method": "r²SCAN+rVV10", "program": "dft", "energy_above_hull_meV_per_atom": 22, "magnetic_order": "none"}, "notes_on_the_results": {"notes": ["The plasma frequency is 4.48 eV at 5° from a, 4.17 along b and 4.06 at 5° from the normal to the ab plane, with a root mean square of 4.24. On their own k-mesh, these sums have 0.35 states per eV and atom at the Fermi level.", "The resistivity times λ is 18.6 × 10⁻¹⁶ Ω m² at 8° from a, 20.8 along b and 21.5 at 8° from the normal to the ab plane, with a harmonic mean of 20.2."]}, "run_times": {"this_property": ["r²SCAN+rVV10 single point with band energies, 7 runs (8 atoms, 240 k-points): from 10 s (bands at 113 k-points) to 51 s (bands at 2,124 k-points) on 16 vCPUs, summing to 2.4 min.", "BoltzTraP2, band interpolation and Boltzmann transport, 4 runs (8 atoms, 4 bands): from 5 s (113 irreducible k-points) to 19 s (2,124 irreducible k-points) on 4 vCPUs (AMD EPYC), summing to 34 s.", "Together these used 41 vCPU-minutes."]}}